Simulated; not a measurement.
{"material": "amorphous BInO₃ on 4H-SiC", "family": "amorphous insulators on GaN and silicon carbide", "design": {"channel": "4H-SiC", "host": "B", "guest": "In", "share": 0.5, "nitrogen": 0}, "what": "one periodic stack of amorphous BInO₃ and 4H-SiC(0001), with two interfaces", "formula": "In23B23C120H24O81Si120", "method": "Quenched from the melt with the learned potential PET-MAD, and partly relaxed in r²SCAN with the channel's inner planes held. The barriers use this stack's line-up, HSE06 edges for the channel, and dielectric-dependent PBE0 edges for the vibrating glass. The channel is two mirrored halves, whose backs are capped with hydrogen and face each other across a gap.", "check_against_measurements": {"summary": "Barriers for holes were compared with 18 photoemission values from three groups, mostly of simple oxides on GaN. A change of insulator within one group's values was 0.63 eV off, against 1.03 eV for predicting no change, but among the metal oxides alone it was hardly better than predicting no change. Barriers for electrons failed the same check (1.6 eV off, no better than no change), and oxynitrides, the interface's own dipole and the other properties are unchecked.", "properties": {"barrier for holes": {"bar": "missed, with an error in a change of 0.63 eV, where 0.5 was allowed and predicting no change gives 1.03", "least_change_taken_as_resolved": "0.65 eV"}}, "failed": {"barrier for electrons": "an error in a change of 1.63 eV, against a bar of 0.50 and 1.60 for predicting no change"}}, "known_limit": "Against 12 measured cases on GaN and SiC, ten of this method's conduction edges were within about 0.8 eV, as often high as low. MgO's was about 3 eV too low, and that of an oxide of Al and Ti 1.5 eV too high. So a change in the barrier for electrons between insulators was no better than predicting none.", "caveats": ["By our own rule, a cell is partly crystallised if its cations' strongest Bragg peak is over half a perfect crystal's. Glassy ones have 0.15 to 0.4 of it, and some lie between.", "The hybrid's gaps of these glasses can miss those of real films by about 2 eV either way. Silica's is 9.9 eV against a measured 8.9 (Afanas'ev and Stesmans, 2000), and MgO's barriers on GaN are 2.3 eV for holes and 0.1 for electrons, against a measured 1.2 and 2.8 (Supardan and colleagues, 2019)."], "quench_ps": 13.8, "partly_crystallised": false, "strongest_bragg_peak_of_the_cations": 0.233, "barriers_ev": {"electrons": -1.192, "holes": 2.941}, "r2scan_gap_at_one_k_point_ev": 1.327, "largest_force_left_ev_angstrom": 0.102, "structure_from_learned_potential": {"lattice_angstrom": [[9.228, 5.328, 0.0], [-9.228, 5.328, 0.0], [0.0, 0.0, 45.566]], "sites_fractional": [["Si", 0.9981, 0.5051, 0.6015], ["Si", 0.1626, 0.8349, 0.6019], ["Si", 0.0054, 1.0, 0.6016], ["Si", 0.166, 0.3332, 0.6025], ["Si", 0.3351, 0.6694, 0.6027], ["Si", 0.3346, 0.17, 0.5991], ["Si", 0.5004, 0.5014, 0.6044], ["Si", 0.6682, 0.8357, 0.6031], ["Si", 0.5069, 0.0062, 0.6022], ["Si", 0.6672, 0.3302, 0.6004], ["Si", 0.8292, 0.6678, 0.6003], ["Si", 0.8325, 0.1692, 0.6012], ["C", 0.1672, 0.6699, 0.5884], ["C", 0.3342, 0.9997, 0.5886], ["C", 0.1666, 0.1679, 0.5869], ["C", 0.3338, 0.5007, 0.5891], ["C", 0.5018, 0.8365, 0.5886], ["C", 0.5034, 0.3369, 0.5878], ["C", 0.6635, 0.6678, 0.5878], ["C", 0.8376, 0.0032, 0.5889], ["C", 0.6685, 0.1678, 0.586], ["C", 0.8309, 0.5005, 0.5874], ["C", 0.9988, 0.8331, 0.5869], ["C", 1.0, 0.3369, 0.5885], ["Si", 0.1669, 0.6673, 0.5467], ["Si", 0.3335, 0.9993, 0.5466], ["Si", 0.1662, 0.1669, 0.546], ["Si", 0.3338, 0.5002, 0.5472], ["Si", 0.5004, 0.8338, 0.547], ["Si", 0.501, 0.3349, 0.5464], ["Si", 0.6652, 0.6666, 0.5467], ["Si", 0.8341, 0.0004, 0.5469], ["Si", 0.6669, 0.1666, 0.5456], ["Si", 0.8327, 0.4998, 0.5461], ["Si", 0.9998, 0.8334, 0.5459], ["Si", 0.0001, 0.3341, 0.5467], ["C", 0.1667, 0.5, 0.5325], ["C", 0.3333, 0.8333, 0.5325], ["C", 0.1667, 1.0, 0.5325], ["C", 0.3333, 0.3333, 0.5325], ["C", 0.5, 0.6667, 0.5325], ["C", 0.5, 0.1667, 0.5325], ["C", 0.6667, 0.5, 0.5325], ["C", 0.8333, 0.8333, 0.5325], ["C", 0.6667, 1.0, 0.5325], ["C", 0.8333, 0.3333, 0.5325], ["C", 0.0, 0.6667, 0.5325], ["C", 0.0, 0.1667, 0.5325], ["Si", 0.1667, 0.5, 0.4909], ["Si", 0.3333, 0.8333, 0.4909], ["Si", 0.1667, 1.0, 0.4909], ["Si", 0.3333, 0.3333, 0.4909], ["Si", 0.5, 0.6667, 0.4909], ["Si", 0.5, 0.1667, 0.4909], ["Si", 0.6667, 0.5, 0.4909], ["Si", 0.8333, 0.8333, 0.4909], ["Si", 0.6667, 1.0, 0.4909], ["Si", 0.8333, 0.3333, 0.4909], ["Si", 0.0, 0.6667, 0.4909], ["Si", 0.0, 0.1667, 0.4909], ["C", 0.1667, 0.6667, 0.4771], ["C", 0.3333, 0.0, 0.4771], ["C", 0.1667, 0.1667, 0.4771], ["C", 0.3333, 0.5, 0.4771], ["C", 0.5, 0.8333, 0.4771], ["C", 0.5, 0.3333, 0.4771], ["C", 0.6667, 0.6667, 0.4771], ["C", 0.8333, 0.0, 0.4771], ["C", 0.6667, 0.1667, 0.4771], ["C", 0.8333, 0.5, 0.4771], ["C", 0.0, 0.8333, 0.4771], ["C", 0.0, 0.3333, 0.4771], ["Si", 0.1667, 0.6667, 0.4356], ["Si", 0.3333, 0.0, 0.4356], ["Si", 0.1667, 0.1667, 0.4356], ["Si", 0.3333, 0.5, 0.4356], ["Si", 0.5, 0.8333, 0.4356], ["Si", 0.5, 0.3333, 0.4356], ["Si", 0.6667, 0.6667, 0.4356], ["Si", 0.8333, 0.0, 0.4356], ["Si", 0.6667, 0.1667, 0.4356], ["Si", 0.8333, 0.5, 0.4356], ["Si", 0.0, 0.8333, 0.4356], ["Si", 0.0, 0.3333, 0.4356], ["C", 1.0, 0.5, 0.4219], ["C", 0.1667, 0.8333, 0.4219], ["C", 0.0, 0.0, 0.4219], ["C", 0.1667, 0.3333, 0.4219], ["C", 0.3333, 0.6667, 0.4219], ["C", 0.3333, 0.1667, 0.4219], ["C", 0.5, 0.5, 0.4219], ["C", 0.6667, 0.8333, 0.4219], ["C", 0.5, 1.0, 0.4219], ["C", 0.6667, 0.3333, 0.4219], ["C", 0.8333, 0.6667, 0.4219], ["C", 0.8333, 0.1667, 0.4219], ["Si", 1.0, 0.5, 0.3804], ["Si", 0.1667, 0.8333, 0.3804], ["Si", 0.0, 0.0, 0.3804], ["Si", 0.1667, 0.3333, 0.3804], ["Si", 0.3333, 0.6667, 0.3804], ["Si", 0.3333, 0.1667, 0.3804], ["Si", 0.5, 0.5, 0.3804], ["Si", 0.6667, 0.8333, 0.3804], ["Si", 0.5, 1.0, 0.3804], ["Si", 0.6667, 0.3333, 0.3804], ["Si", 0.8333, 0.6667, 0.3804], ["Si", 0.8333, 0.1667, 0.3804], ["C", 0.1667, 0.6667, 0.3665], ["C", 0.3333, 0.0, 0.3665], ["C", 0.1667, 0.1667, 0.3665], ["C", 0.3333, 0.5, 0.3665], ["C", 0.5, 0.8333, 0.3665], ["C", 0.5, 0.3333, 0.3665], ["C", 0.6667, 0.6667, 0.3665], ["C", 0.8333, 0.0, 0.3665], ["C", 0.6667, 0.1667, 0.3665], ["C", 0.8333, 0.5, 0.3665], ["C", 0.0, 0.8333, 0.3665], ["C", 0.0, 0.3333, 0.3665], ["H", 0.1667, 0.6667, 0.3431], ["H", 0.3333, 0.0, 0.3431], ["H", 0.1667, 0.1667, 0.3431], ["H", 0.3333, 0.5, 0.3431], ["H", 0.5, 0.8333, 0.3431], ["H", 0.5, 0.3333, 0.3431], ["H", 0.6667, 0.6667, 0.3431], ["H", 0.8333, 0.0, 0.3431], ["H", 0.6667, 0.1667, 0.3431], ["H", 0.8333, 0.5, 0.3431], ["H", 0.0, 0.8333, 0.3431], ["H", 0.0, 0.3333, 0.3431], ["Si", 0.0003, 0.5023, 0.9991], ["Si", 0.1713, 0.8391, 0.9999], ["Si", 0.9932, 0.9923, 0.9988], ["Si", 0.1671, 0.3344, 0.9984], ["Si", 0.3364, 0.6707, 0.0021], ["Si", 0.3303, 0.1616, 0.0008], ["Si", 0.5, 0.4992, 0.0011], ["Si", 0.6617, 0.8314, 0.0011], ["Si", 0.5024, 0.9959, 0.0002], ["Si", 0.6591, 0.3376, 0.998], ["Si", 0.8359, 0.6705, 0.0004], ["Si", 0.8327, 0.1705, 0.998], ["C", 0.1676, 0.6698, 0.0136], ["C", 0.3375, 0.9999, 0.0145], ["C", 0.1621, 0.1631, 0.0122], ["C", 0.3336, 0.5011, 0.0139], ["C", 0.5003, 0.8341, 0.0161], ["C", 0.4948, 0.3307, 0.0144], ["C", 0.6674, 0.6674, 0.0142], ["C", 0.831, 0.0007, 0.0127], ["C", 0.6647, 0.1702, 0.0118], ["C", 0.8302, 0.4997, 0.0125], ["C", 0.0027, 0.8341, 0.0143], ["C", 0.9998, 0.3341, 0.0131], ["Si", 0.1666, 0.6673, 0.0551], ["Si", 0.3344, 0.9998, 0.0555], ["Si", 0.1652, 0.1659, 0.0545], ["Si", 0.3331, 0.4999, 0.0552], ["Si", 0.5001, 0.8337, 0.0563], ["Si", 0.4992, 0.3325, 0.0554], ["Si", 0.6669, 0.6669, 0.0554], ["Si", 0.8333, 0.0006, 0.0546], ["Si", 0.6664, 0.1678, 0.0543], ["Si", 0.8325, 0.4995, 0.0545], ["Si", 0.0007, 0.8336, 0.0553], ["Si", 0.9999, 0.3332, 0.0545], ["C", 0.1667, 0.5, 0.069], ["C", 0.3333, 0.8333, 0.069], ["C", 0.1667, 1.0, 0.069], ["C", 0.3333, 0.3333, 0.069], ["C", 0.5, 0.6667, 0.069], ["C", 0.5, 0.1667, 0.069], ["C", 0.6667, 0.5, 0.069], ["C", 0.8333, 0.8333, 0.069], ["C", 0.6667, 1.0, 0.069], ["C", 0.8333, 0.3333, 0.069], ["C", 0.0, 0.6667, 0.069], ["C", 0.0, 0.1667, 0.069], ["Si", 0.1667, 0.5, 0.1105], ["Si", 0.3333, 0.8333, 0.1105], ["Si", 0.1667, 1.0, 0.1105], ["Si", 0.3333, 0.3333, 0.1105], ["Si", 0.5, 0.6667, 0.1105], ["Si", 0.5, 0.1667, 0.1105], ["Si", 0.6667, 0.5, 0.1105], ["Si", 0.8333, 0.8333, 0.1105], ["Si", 0.6667, 1.0, 0.1105], ["Si", 0.8333, 0.3333, 0.1105], ["Si", 0.0, 0.6667, 0.1105], ["Si", 0.0, 0.1667, 0.1105], ["C", 0.1667, 0.6667, 0.1244], ["C", 0.3333, 0.0, 0.1244], ["C", 0.1667, 0.1667, 0.1244], ["C", 0.3333, 0.5, 0.1244], ["C", 0.5, 0.8333, 0.1244], ["C", 0.5, 0.3333, 0.1244], ["C", 0.6667, 0.6667, 0.1244], ["C", 0.8333, 0.0, 0.1244], ["C", 0.6667, 0.1667, 0.1244], ["C", 0.8333, 0.5, 0.1244], ["C", 0.0, 0.8333, 0.1244], ["C", 0.0, 0.3333, 0.1244], ["Si", 0.1667, 0.6667, 0.1658], ["Si", 0.3333, 0.0, 0.1658], ["Si", 0.1667, 0.1667, 0.1658], ["Si", 0.3333, 0.5, 0.1658], ["Si", 0.5, 0.8333, 0.1658], ["Si", 0.5, 0.3333, 0.1658], ["Si", 0.6667, 0.6667, 0.1658], ["Si", 0.8333, 0.0, 0.1658], ["Si", 0.6667, 0.1667, 0.1658], ["Si", 0.8333, 0.5, 0.1658], ["Si", 0.0, 0.8333, 0.1658], ["Si", 0.0, 0.3333, 0.1658], ["C", 1.0, 0.5, 0.1795], ["C", 0.1667, 0.8333, 0.1795], ["C", 0.0, 0.0, 0.1795], ["C", 0.1667, 0.3333, 0.1795], ["C", 0.3333, 0.6667, 0.1795], ["C", 0.3333, 0.1667, 0.1795], ["C", 0.5, 0.5, 0.1795], ["C", 0.6667, 0.8333, 0.1795], ["C", 0.5, 1.0, 0.1795], ["C", 0.6667, 0.3333, 0.1795], ["C", 0.8333, 0.6667, 0.1795], ["C", 0.8333, 0.1667, 0.1795], ["Si", 1.0, 0.5, 0.221], ["Si", 0.1667, 0.8333, 0.221], ["Si", 0.0, 0.0, 0.221], ["Si", 0.1667, 0.3333, 0.221], ["Si", 0.3333, 0.6667, 0.221], ["Si", 0.3333, 0.1667, 0.221], ["Si", 0.5, 0.5, 0.221], ["Si", 0.6667, 0.8333, 0.221], ["Si", 0.5, 1.0, 0.221], ["Si", 0.6667, 0.3333, 0.221], ["Si", 0.8333, 0.6667, 0.221], ["Si", 0.8333, 0.1667, 0.221], ["C", 0.1667, 0.6667, 0.2349], ["C", 0.3333, 0.0, 0.2349], ["C", 0.1667, 0.1667, 0.2349], ["C", 0.3333, 0.5, 0.2349], ["C", 0.5, 0.8333, 0.2349], ["C", 0.5, 0.3333, 0.2349], ["C", 0.6667, 0.6667, 0.2349], ["C", 0.8333, 0.0, 0.2349], ["C", 0.6667, 0.1667, 0.2349], ["C", 0.8333, 0.5, 0.2349], ["C", 0.0, 0.8333, 0.2349], ["C", 0.0, 0.3333, 0.2349], ["H", 0.1667, 0.6667, 0.2584], ["H", 0.3333, 0.0, 0.2584], ["H", 0.1667, 0.1667, 0.2584], ["H", 0.3333, 0.5, 0.2584], ["H", 0.5, 0.8333, 0.2584], ["H", 0.5, 0.3333, 0.2584], ["H", 0.6667, 0.6667, 0.2584], ["H", 0.8333, 0.0, 0.2584], ["H", 0.6667, 0.1667, 0.2584], ["H", 0.8333, 0.5, 0.2584], ["H", 0.0, 0.8333, 0.2584], ["H", 0.0, 0.3333, 0.2584], ["O", 0.1851, 0.017, 0.7774], ["O", 0.2592, 0.8311, 0.825], ["O", 0.2352, 0.9599, 0.7295], ["O", 0.3348, 0.6755, 0.6382], ["B", 0.6716, 0.1629, 0.6496], ["O", 0.4061, 0.132, 0.828], ["O", 0.5347, 0.7157, 0.8797], ["O", 0.1216, 0.4578, 0.7758], ["B", 0.8016, 0.246, 0.8138], ["O", 0.542, 0.0437, 0.6372], ["O", 0.5044, 0.8115, 0.9232], ["O", 0.21, 0.7493, 0.7033], ["O", 0.844, 0.6922, 0.9648], ["O", 0.8951, 0.4988, 0.7037], ["B", 0.9823, 0.4709, 0.8923], ["In", 0.4749, 0.7897, 0.8377], ["In", 0.8358, 0.606, 0.7371], ["In", 0.1739, 0.6548, 0.6635], ["B", 0.2945, 0.8841, 0.7137], ["B", 0.8984, 0.8191, 0.949], ["In", 0.3704, 0.9906, 0.7925], ["O", 0.371, 0.1832, 0.8836], ["B", 0.0869, 0.9179, 0.6562], ["O", 0.0222, 0.9879, 0.6376], ["In", 0.9527, 0.2223, 0.8719], ["O", 0.8348, 0.8181, 0.8623], ["O", 0.3589, 0.6943, 0.9659], ["O", 0.9064, 0.3963, 0.8672], ["In", 0.1302, 0.6349, 0.8028], ["O", 0.4435, 0.9638, 0.712], ["In", 0.0051, 0.2133, 0.6687], ["O", 0.2978, 0.5952, 0.8235], ["O", 0.3805, 0.8651, 0.8691], ["B", 0.9808, 0.4375, 0.7056], ["O", 0.8842, 0.1963, 0.8264], ["In", 0.5556, 0.3076, 0.8522], ["O", 0.5233, 0.4013, 0.9195], ["O", 0.1803, 0.3473, 0.9633], ["O", 0.6889, 0.9297, 0.757], ["B", 0.1381, 0.8824, 0.7557], ["O", 0.3804, 0.5463, 0.712], ["O", 0.4529, 0.7301, 0.7481], ["B", 0.4768, 0.6891, 0.7207], ["O", 0.005, 0.3888, 0.7321], ["O", 0.3262, 0.1367, 0.965], ["B", 0.4974, 0.8152, 0.9547], ["O", 0.6279, 0.8196, 0.9657], ["O", 0.158, 0.3205, 0.6378], ["O", 0.7568, 0.1865, 0.7858], ["O", 0.6811, 0.1732, 0.6802], ["O", 0.8139, 0.1735, 0.6377], ["O", 0.6521, 0.5477, 0.7622], ["In", 0.5168, 0.1859, 0.7171], ["In", 0.9483, 0.711, 0.873], ["O", 0.1626, 0.893, 0.8656], ["B", 0.6639, 0.1807, 0.7634], ["O", 0.7061, 0.5859, 0.6924], ["O", 0.1463, 0.2254, 0.8725], ["O", 0.6328, 0.3493, 0.9619], ["B", 0.2695, 0.8634, 0.8546], ["B", 0.8254, 0.8777, 0.8362], ["O", 0.5295, 0.1618, 0.7677], ["O", 0.3908, 0.4246, 0.7686], ["O", 0.0546, 0.4276, 0.6827], ["O", 0.5087, 0.9633, 0.9638], ["B", 0.0146, 0.4568, 0.7588], ["In", 0.1642, 0.5059, 0.9407], ["O", 0.1927, 0.8738, 0.9641], ["O", 0.3315, 0.5605, 0.909], ["B", 0.5463, 0.845, 0.7661], ["O", 0.9408, 0.5228, 0.7665], ["In", 0.3545, 0.3807, 0.8926], ["O", 0.8291, 0.1764, 0.9625], ["B", 0.5546, 0.4126, 0.9481], ["B", 0.4483, 0.6949, 0.9037], ["O", 0.3208, 0.0117, 0.9222], ["B", 0.518, 0.4467, 0.7537], ["In", 0.8471, 0.0341, 0.7899], ["O", 0.4892, 0.3625, 0.7289], ["O", 0.6731, 0.8438, 0.6383], ["In", 0.6728, 0.0052, 0.7079], ["O", 0.9891, 0.8262, 0.7458], ["O", 0.8778, 0.8085, 0.9193], ["O", 0.7508, 0.4942, 0.8601], ["O", 0.5102, 0.4897, 0.9656], ["O", 0.0159, 0.6041, 0.9004], ["O", 0.9893, 0.5243, 0.6373], ["O", 0.5868, 0.7783, 0.7024], ["B", 0.4184, 0.1179, 0.9037], ["O", 0.191, 0.8007, 0.7697], ["O", 0.4385, 0.2417, 0.6801], ["In", 0.6789, 0.1211, 0.9311], ["O", 0.786, 0.0675, 0.8977], ["O", 0.5076, 0.5007, 0.64], ["O", 0.4948, 0.8758, 0.7913], ["O", 0.4335, 0.4155, 0.849], ["O", 0.1545, 0.2283, 0.7044], ["O", 0.2121, 0.0279, 0.6732], ["In", 0.8041, 0.5008, 0.6623], ["In", 0.2044, 0.095, 0.8469], ["O", 0.1908, 0.2039, 0.8074], ["O", 0.7008, 0.8755, 0.8269], ["In", 0.0589, 0.0038, 0.7128], ["O", 0.3373, 0.1805, 0.634], ["O", 0.8683, 0.0163, 0.6924], ["O", 0.0232, 0.3844, 0.9071], ["O", 0.6797, 0.3112, 0.6371], ["O", 0.0105, 0.5188, 0.9643], ["O", 0.9849, 0.8363, 0.6795], ["In", 0.2083, 0.3698, 0.7394], ["B", 0.1431, 0.1173, 0.7825], ["O", 0.821, 0.666, 0.636], ["In", 0.3295, 0.4297, 0.8122], ["In", 0.7706, 0.7914, 0.6697], ["B", 0.279, 0.0064, 0.9504], ["O", 0.562, 0.1618, 0.9019], ["O", 0.1417, 0.8341, 0.6385], ["In", 0.475, 0.4558, 0.6843], ["In", 0.7375, 0.8571, 0.899], ["B", 0.8498, 0.4612, 0.8451], ["O", 0.9675, 0.9539, 0.9631], ["B", 0.3295, 0.1475, 0.6622], ["O", 0.9683, 0.593, 0.8337], ["O", 0.948, 0.958, 0.8201], ["O", 0.0501, 0.1318, 0.7631], ["O", 0.7103, 0.1928, 0.7353], ["O", 0.7621, 0.3404, 0.8242]]}, "structure_after_r2scan": {"lattice_angstrom": [[9.228, 5.328, 0.0], [-9.228, 5.328, 0.0], [0.0, 0.0, 45.566]], "sites_fractional": [["Si", 0.9977, 0.5034, 0.6012], ["Si", 0.1625, 0.8336, 0.6015], ["Si", 0.0043, 0.9979, 0.6013], ["Si", 0.1653, 0.3313, 0.6024], ["Si", 0.335, 0.6681, 0.6026], ["Si", 0.3339, 0.1683, 0.599], ["Si", 0.4998, 0.4999, 0.6041], ["Si", 0.6672, 0.8342, 0.6029], ["Si", 0.5058, 0.0046, 0.6018], ["Si", 0.6663, 0.3288, 0.6001], ["Si", 0.8287, 0.6659, 0.6001], ["Si", 0.8318, 0.1676, 0.601], ["C", 0.167, 0.6685, 0.5884], ["C", 0.3336, 0.9988, 0.5885], ["C", 0.1661, 0.1664, 0.587], ["C", 0.3331, 0.4993, 0.5891], ["C", 0.5012, 0.8353, 0.5886], ["C", 0.5022, 0.3352, 0.5878], ["C", 0.6632, 0.6666, 0.5879], ["C", 0.8368, 0.0017, 0.589], ["C", 0.6679, 0.1665, 0.586], ["C", 0.8304, 0.499, 0.5873], ["C", 0.998, 0.8313, 0.5868], ["C", 0.9995, 0.3354, 0.5886], ["Si", 0.1669, 0.6671, 0.5465], ["Si", 0.3334, 0.999, 0.5464], ["Si", 0.1661, 0.1667, 0.546], ["Si", 0.3337, 0.4998, 0.5471], ["Si", 0.5003, 0.8336, 0.5468], ["Si", 0.5009, 0.3346, 0.5463], ["Si", 0.6652, 0.6664, 0.5466], ["Si", 0.8341, 0.0002, 0.5468], ["Si", 0.6669, 0.1665, 0.5455], ["Si", 0.8325, 0.4995, 0.546], ["Si", 0.9996, 0.8331, 0.5458], ["Si", 1.0, 0.3338, 0.5466], ["C", 0.1667, 0.5, 0.5325], ["C", 0.3333, 0.8333, 0.5325], ["C", 0.1667, 1.0, 0.5325], ["C", 0.3333, 0.3333, 0.5325], ["C", 0.5, 0.6667, 0.5325], ["C", 0.5, 0.1667, 0.5325], ["C", 0.6667, 0.5, 0.5325], ["C", 0.8333, 0.8333, 0.5325], ["C", 0.6667, 1.0, 0.5325], ["C", 0.8333, 0.3333, 0.5325], ["C", 0.0, 0.6667, 0.5325], ["C", 0.0, 0.1667, 0.5325], ["Si", 0.1667, 0.5, 0.4909], ["Si", 0.3333, 0.8333, 0.4909], ["Si", 0.1667, 1.0, 0.4909], ["Si", 0.3333, 0.3333, 0.4909], ["Si", 0.5, 0.6667, 0.4909], ["Si", 0.5, 0.1667, 0.4909], ["Si", 0.6667, 0.5, 0.4909], ["Si", 0.8333, 0.8333, 0.4909], ["Si", 0.6667, 1.0, 0.4909], ["Si", 0.8333, 0.3333, 0.4909], ["Si", 0.0, 0.6667, 0.4909], ["Si", 0.0, 0.1667, 0.4909], ["C", 0.1667, 0.6667, 0.4771], ["C", 0.3333, 0.0, 0.4771], ["C", 0.1667, 0.1667, 0.4771], ["C", 0.3333, 0.5, 0.4771], ["C", 0.5, 0.8333, 0.4771], ["C", 0.5, 0.3333, 0.4771], ["C", 0.6667, 0.6667, 0.4771], ["C", 0.8333, 0.0, 0.4771], ["C", 0.6667, 0.1667, 0.4771], ["C", 0.8333, 0.5, 0.4771], ["C", 0.0, 0.8333, 0.4771], ["C", 0.0, 0.3333, 0.4771], ["Si", 0.1667, 0.6667, 0.4356], ["Si", 0.3333, 0.0, 0.4356], ["Si", 0.1667, 0.1667, 0.4356], ["Si", 0.3333, 0.5, 0.4356], ["Si", 0.5, 0.8333, 0.4356], ["Si", 0.5, 0.3333, 0.4356], ["Si", 0.6667, 0.6667, 0.4356], ["Si", 0.8333, 0.0, 0.4356], ["Si", 0.6667, 0.1667, 0.4356], ["Si", 0.8333, 0.5, 0.4356], ["Si", 0.0, 0.8333, 0.4356], ["Si", 0.0, 0.3333, 0.4356], ["C", 1.0, 0.5, 0.4219], ["C", 0.1667, 0.8333, 0.4219], ["C", 0.0, 0.0, 0.4219], ["C", 0.1667, 0.3333, 0.4219], ["C", 0.3333, 0.6667, 0.4219], ["C", 0.3333, 0.1667, 0.4219], ["C", 0.5, 0.5, 0.4219], ["C", 0.6667, 0.8333, 0.4219], ["C", 0.5, 1.0, 0.4219], ["C", 0.6667, 0.3333, 0.4219], ["C", 0.8333, 0.6667, 0.4219], ["C", 0.8333, 0.1667, 0.4219], ["Si", 1.0, 0.5, 0.3804], ["Si", 0.1667, 0.8333, 0.3804], ["Si", 0.0, 0.0, 0.3804], ["Si", 0.1667, 0.3333, 0.3804], ["Si", 0.3333, 0.6667, 0.3804], ["Si", 0.3333, 0.1667, 0.3804], ["Si", 0.5, 0.5, 0.3804], ["Si", 0.6667, 0.8333, 0.3804], ["Si", 0.5, 1.0, 0.3804], ["Si", 0.6667, 0.3333, 0.3804], ["Si", 0.8333, 0.6667, 0.3804], ["Si", 0.8333, 0.1667, 0.3804], ["C", 0.1667, 0.6667, 0.3665], ["C", 0.3333, 0.0, 0.3665], ["C", 0.1667, 0.1667, 0.3665], ["C", 0.3333, 0.5, 0.3665], ["C", 0.5, 0.8333, 0.3665], ["C", 0.5, 0.3333, 0.3665], ["C", 0.6667, 0.6667, 0.3665], ["C", 0.8333, 0.0, 0.3665], ["C", 0.6667, 0.1667, 0.3665], ["C", 0.8333, 0.5, 0.3665], ["C", 0.0, 0.8333, 0.3665], ["C", 0.0, 0.3333, 0.3665], ["H", 0.1667, 0.6667, 0.3431], ["H", 0.3333, 0.0, 0.3431], ["H", 0.1667, 0.1667, 0.3431], ["H", 0.3333, 0.5, 0.3431], ["H", 0.5, 0.8333, 0.3431], ["H", 0.5, 0.3333, 0.3431], ["H", 0.6667, 0.6667, 0.3431], ["H", 0.8333, 0.0, 0.3431], ["H", 0.6667, 0.1667, 0.3431], ["H", 0.8333, 0.5, 0.3431], ["H", 0.0, 0.8333, 0.3431], ["H", 0.0, 0.3333, 0.3431], ["Si", 0.0003, 0.5012, 0.999], ["Si", 0.1704, 0.8374, 0.0003], ["Si", 0.9938, 0.9916, 0.999], ["Si", 0.1674, 0.3327, 0.9985], ["Si", 0.336, 0.6689, 0.0022], ["Si", 0.3302, 0.1604, 0.0007], ["Si", 0.5003, 0.4977, 0.0008], ["Si", 0.6621, 0.8298, 0.0009], ["Si", 0.5022, 0.9944, 0.0004], ["Si", 0.6598, 0.3358, 0.9982], ["Si", 0.8358, 0.669, 0.0007], ["Si", 0.8331, 0.169, 0.9979], ["C", 0.1674, 0.6684, 0.0135], ["C", 0.3375, 0.9988, 0.0144], ["C", 0.1625, 0.162, 0.0121], ["C", 0.334, 0.4998, 0.0136], ["C", 0.5004, 0.8324, 0.0159], ["C", 0.495, 0.3294, 0.0142], ["C", 0.6672, 0.6659, 0.014], ["C", 0.8311, 0.9995, 0.0124], ["C", 0.6651, 0.1687, 0.0116], ["C", 0.8306, 0.4986, 0.0124], ["C", 0.0023, 0.8329, 0.0145], ["C", 0.0001, 0.3331, 0.0129], ["Si", 0.1666, 0.6671, 0.0551], ["Si", 0.3345, 0.9996, 0.0555], ["Si", 0.1652, 0.1656, 0.0545], ["Si", 0.3333, 0.4997, 0.0552], ["Si", 0.5, 0.8333, 0.0563], ["Si", 0.4991, 0.3322, 0.0554], ["Si", 0.6667, 0.6667, 0.0554], ["Si", 0.8333, 0.0002, 0.0546], ["Si", 0.6662, 0.1675, 0.0544], ["Si", 0.8325, 0.4992, 0.0546], ["Si", 0.0007, 0.8334, 0.0554], ["Si", 0.9999, 0.333, 0.0545], ["C", 0.1667, 0.5, 0.069], ["C", 0.3333, 0.8333, 0.069], ["C", 0.1667, 1.0, 0.069], ["C", 0.3333, 0.3333, 0.069], ["C", 0.5, 0.6667, 0.069], ["C", 0.5, 0.1667, 0.069], ["C", 0.6667, 0.5, 0.069], ["C", 0.8333, 0.8333, 0.069], ["C", 0.6667, 1.0, 0.069], ["C", 0.8333, 0.3333, 0.069], ["C", 0.0, 0.6667, 0.069], ["C", 0.0, 0.1667, 0.069], ["Si", 0.1667, 0.5, 0.1105], ["Si", 0.3333, 0.8333, 0.1105], ["Si", 0.1667, 1.0, 0.1105], ["Si", 0.3333, 0.3333, 0.1105], ["Si", 0.5, 0.6667, 0.1105], ["Si", 0.5, 0.1667, 0.1105], ["Si", 0.6667, 0.5, 0.1105], ["Si", 0.8333, 0.8333, 0.1105], ["Si", 0.6667, 1.0, 0.1105], ["Si", 0.8333, 0.3333, 0.1105], ["Si", 0.0, 0.6667, 0.1105], ["Si", 0.0, 0.1667, 0.1105], ["C", 0.1667, 0.6667, 0.1244], ["C", 0.3333, 0.0, 0.1244], ["C", 0.1667, 0.1667, 0.1244], ["C", 0.3333, 0.5, 0.1244], ["C", 0.5, 0.8333, 0.1244], ["C", 0.5, 0.3333, 0.1244], ["C", 0.6667, 0.6667, 0.1244], ["C", 0.8333, 0.0, 0.1244], ["C", 0.6667, 0.1667, 0.1244], ["C", 0.8333, 0.5, 0.1244], ["C", 0.0, 0.8333, 0.1244], ["C", 0.0, 0.3333, 0.1244], ["Si", 0.1667, 0.6667, 0.1658], ["Si", 0.3333, 0.0, 0.1658], ["Si", 0.1667, 0.1667, 0.1658], ["Si", 0.3333, 0.5, 0.1658], ["Si", 0.5, 0.8333, 0.1658], ["Si", 0.5, 0.3333, 0.1658], ["Si", 0.6667, 0.6667, 0.1658], ["Si", 0.8333, 0.0, 0.1658], ["Si", 0.6667, 0.1667, 0.1658], ["Si", 0.8333, 0.5, 0.1658], ["Si", 0.0, 0.8333, 0.1658], ["Si", 0.0, 0.3333, 0.1658], ["C", 1.0, 0.5, 0.1795], ["C", 0.1667, 0.8333, 0.1795], ["C", 0.0, 0.0, 0.1795], ["C", 0.1667, 0.3333, 0.1795], ["C", 0.3333, 0.6667, 0.1795], ["C", 0.3333, 0.1667, 0.1795], ["C", 0.5, 0.5, 0.1795], ["C", 0.6667, 0.8333, 0.1795], ["C", 0.5, 1.0, 0.1795], ["C", 0.6667, 0.3333, 0.1795], ["C", 0.8333, 0.6667, 0.1795], ["C", 0.8333, 0.1667, 0.1795], ["Si", 1.0, 0.5, 0.221], ["Si", 0.1667, 0.8333, 0.221], ["Si", 0.0, 0.0, 0.221], ["Si", 0.1667, 0.3333, 0.221], ["Si", 0.3333, 0.6667, 0.221], ["Si", 0.3333, 0.1667, 0.221], ["Si", 0.5, 0.5, 0.221], ["Si", 0.6667, 0.8333, 0.221], ["Si", 0.5, 1.0, 0.221], ["Si", 0.6667, 0.3333, 0.221], ["Si", 0.8333, 0.6667, 0.221], ["Si", 0.8333, 0.1667, 0.221], ["C", 0.1667, 0.6667, 0.2349], ["C", 0.3333, 0.0, 0.2349], ["C", 0.1667, 0.1667, 0.2349], ["C", 0.3333, 0.5, 0.2349], ["C", 0.5, 0.8333, 0.2349], ["C", 0.5, 0.3333, 0.2349], ["C", 0.6667, 0.6667, 0.2349], ["C", 0.8333, 0.0, 0.2349], ["C", 0.6667, 0.1667, 0.2349], ["C", 0.8333, 0.5, 0.2349], ["C", 0.0, 0.8333, 0.2349], ["C", 0.0, 0.3333, 0.2349], ["H", 0.1667, 0.6667, 0.2584], ["H", 0.3333, 0.0, 0.2584], ["H", 0.1667, 0.1667, 0.2584], ["H", 0.3333, 0.5, 0.2584], ["H", 0.5, 0.8333, 0.2584], ["H", 0.5, 0.3333, 0.2584], ["H", 0.6667, 0.6667, 0.2584], ["H", 0.8333, 0.0, 0.2584], ["H", 0.6667, 0.1667, 0.2584], ["H", 0.8333, 0.5, 0.2584], ["H", 0.0, 0.8333, 0.2584], ["H", 0.0, 0.3333, 0.2584], ["O", 0.1883, 0.0105, 0.7777], ["O", 0.2552, 0.8258, 0.825], ["O", 0.235, 0.9542, 0.7294], ["O", 0.3361, 0.6741, 0.6381], ["B", 0.6697, 0.1616, 0.6492], ["O", 0.4116, 0.1252, 0.8291], ["O", 0.5378, 0.7095, 0.8804], ["O", 0.1193, 0.4499, 0.7765], ["B", 0.8018, 0.2337, 0.8144], ["O", 0.5404, 0.0419, 0.6371], ["O", 0.5038, 0.8082, 0.923], ["O", 0.2103, 0.7444, 0.703], ["O", 0.8455, 0.6903, 0.9649], ["O", 0.8926, 0.4918, 0.7041], ["B", 0.9962, 0.4608, 0.8916], ["In", 0.4802, 0.778, 0.838], ["In", 0.8358, 0.6012, 0.7376], ["In", 0.1738, 0.6527, 0.6627], ["B", 0.2944, 0.8785, 0.7136], ["B", 0.9061, 0.8177, 0.9496], ["In", 0.374, 0.9855, 0.7931], ["O", 0.3707, 0.1748, 0.8846], ["B", 0.0853, 0.9142, 0.6558], ["O", 0.0196, 0.9841, 0.6376], ["In", 0.9541, 0.2066, 0.873], ["O", 0.8317, 0.7993, 0.8633], ["O", 0.3582, 0.692, 0.9656], ["O", 0.9246, 0.3898, 0.8659], ["In", 0.1319, 0.6293, 0.8029], ["O", 0.4432, 0.9592, 0.7116], ["In", 0.0037, 0.2088, 0.6682], ["O", 0.3028, 0.587, 0.8231], ["O", 0.3793, 0.8492, 0.8685], ["B", 0.9805, 0.4327, 0.7057], ["O", 0.8779, 0.177, 0.8274], ["In", 0.5602, 0.2973, 0.8549], ["O", 0.526, 0.397, 0.9193], ["O", 0.1801, 0.3427, 0.9632], ["O", 0.6922, 0.9152, 0.7585], ["B", 0.1406, 0.8772, 0.7558], ["O", 0.3812, 0.5387, 0.713], ["O", 0.4529, 0.7242, 0.7488], ["B", 0.4761, 0.6825, 0.7213], ["O", 0.0091, 0.3869, 0.7321], ["O", 0.326, 0.1341, 0.9647], ["B", 0.4964, 0.8123, 0.9548], ["O", 0.6277, 0.817, 0.9653], ["O", 0.1574, 0.3179, 0.6379], ["O", 0.7614, 0.1791, 0.7859], ["O", 0.678, 0.1702, 0.6801], ["O", 0.8119, 0.1715, 0.6377], ["O", 0.6532, 0.5438, 0.7628], ["In", 0.524, 0.1827, 0.7161], ["In", 0.9506, 0.6991, 0.8753], ["O", 0.1643, 0.8823, 0.8669], ["B", 0.6675, 0.1708, 0.7635], ["O", 0.7063, 0.5826, 0.6922], ["O", 0.152, 0.2202, 0.8716], ["O", 0.6335, 0.346, 0.9618], ["B", 0.2689, 0.8521, 0.8549], ["B", 0.8283, 0.8619, 0.8373], ["O", 0.5335, 0.1525, 0.7677], ["O", 0.3916, 0.4139, 0.769], ["O", 0.0531, 0.4227, 0.6827], ["O", 0.5085, 0.9603, 0.9636], ["B", 0.0136, 0.4503, 0.7592], ["In", 0.1649, 0.5025, 0.9413], ["O", 0.1912, 0.8708, 0.9643], ["O", 0.3315, 0.5563, 0.9088], ["B", 0.5491, 0.8357, 0.7671], ["O", 0.9398, 0.5164, 0.7667], ["In", 0.3556, 0.3754, 0.893], ["O", 0.83, 0.1736, 0.9623], ["B", 0.5561, 0.4088, 0.9482], ["B", 0.4483, 0.6907, 0.9039], ["O", 0.3274, 0.0061, 0.9231], ["B", 0.5205, 0.4397, 0.7542], ["In", 0.8483, 0.0208, 0.7913], ["O", 0.4966, 0.3572, 0.7294], ["O", 0.6704, 0.8409, 0.6383], ["In", 0.6703, 0.9975, 0.7064], ["O", 0.9905, 0.8215, 0.7462], ["O", 0.8913, 0.8072, 0.9194], ["O", 0.759, 0.4788, 0.8627], ["O", 0.512, 0.4874, 0.9652], ["O", 0.0333, 0.5952, 0.8998], ["O", 0.9889, 0.5222, 0.6372], ["O", 0.5833, 0.7717, 0.7025], ["B", 0.421, 0.111, 0.9042], ["O", 0.1943, 0.7952, 0.7696], ["O", 0.4354, 0.2371, 0.6806], ["In", 0.6775, 0.1109, 0.9315], ["O", 0.7836, 0.0536, 0.8979], ["O", 0.5084, 0.4994, 0.6398], ["O", 0.498, 0.8684, 0.7922], ["O", 0.4441, 0.4117, 0.8499], ["O", 0.1512, 0.2216, 0.7053], ["O", 0.2092, 0.025, 0.6732], ["In", 0.8053, 0.4975, 0.662], ["In", 0.2064, 0.083, 0.8478], ["O", 0.1959, 0.1946, 0.8083], ["O", 0.7041, 0.8571, 0.8266], ["In", 0.058, 0.9971, 0.7126], ["O", 0.3373, 0.1768, 0.6341], ["O", 0.8669, 0.0119, 0.692], ["O", 0.0294, 0.3714, 0.9074], ["O", 0.6784, 0.3084, 0.6371], ["O", 0.0102, 0.5169, 0.964], ["O", 0.9832, 0.8314, 0.6793], ["In", 0.2085, 0.3637, 0.74], ["B", 0.1453, 0.1093, 0.7834], ["O", 0.8205, 0.6621, 0.6359], ["In", 0.3353, 0.4196, 0.8133], ["In", 0.7701, 0.7859, 0.6684], ["B", 0.2805, 0.0027, 0.9509], ["O", 0.5648, 0.1539, 0.9012], ["O", 0.1413, 0.8321, 0.6384], ["In", 0.4766, 0.4532, 0.6838], ["In", 0.7394, 0.8447, 0.9007], ["B", 0.857, 0.4513, 0.8457], ["O", 0.9701, 0.9523, 0.9631], ["B", 0.3277, 0.1438, 0.6622], ["O", 0.969, 0.5854, 0.8339], ["O", 0.9533, 0.9471, 0.8221], ["O", 0.0498, 0.1236, 0.7648], ["O", 0.7126, 0.1797, 0.7354], ["O", 0.7657, 0.3302, 0.825]]}, "definitions": "The barrier for holes is the channel's valence edge less the insulator's, and that for electrons is the insulator's conduction edge less the channel's. By our own rule, the glass's valence edge passes over one filled level for every 20 anions, which in oxides usually puts it 0.2 to 0.7 eV under the highest, and with nitrogen can put it further. Its conduction edge passes over up to as many empty levels that are spread over fewer than ten atoms.", "run_times": ["r²SCAN and HSE06 on the channel's crystal (8 atoms): 8 s on 16 vCPUs (Intel Xeon).", "melt, quench and vibrations of the glass with PET-MAD, 6 runs (125 atoms): 1,385 to 3,505 s each on 4 vCPUs (AMD EPYC, Intel Xeon).", "r²SCAN relaxation of the glass in the DFT code, 6 runs (125 atoms): 205 to 581 s each on 16 vCPUs (AMD EPYC, Intel Xeon).", "levels of the glass in the DFT code, once with HSE06 and twice with dielectric-dependent PBE0, 6 runs (125 atoms): 385 to 1,865 s each on 16 vCPUs (AMD EPYC, Intel Xeon).", "melt and quench of the insulator on the channel with PET-MAD, 10 runs (295 atoms): 1,582 to 6,451 s each on 16 vCPUs (AMD EPYC).", "r²SCAN relaxation of the stack in the DFT code, 10 runs (391 atoms): 190 to 1,084 s each on 16 vCPUs (AMD EPYC, Intel Xeon)."]}